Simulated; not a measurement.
{"formula": "Sr3Ag2Fe2O5Se2", "space_group": "I4/mmm", "property": "dielectric response", "method": {"name": "r²SCAN finite displacements for the vibrations and the Born charges, by forces and Berry phases, and PBEsol+U (U = 3.5 eV on Fe) perturbation theory for the electronic permittivity, at 0 K, in its magnetic order and averaged over that order's domains", "program": "dft", "known_error": "In our tests on magnetic insulators, nearly all with a U, PBEsol's electronic permittivity on its own structures was typically 17% above the measured one (17 crystals, whose mean errors ran from 5 to 40%), and in CrN, where it stood in as it does here, both permittivities were about 35% above those of one measured film."}, "notes": ["The indices and the reflectance, at normal incidence, hold well below the gap and above the vibrations, and the polarisability is by Clausius and Mossotti's relation. A single permittivity is a mean over directions, and the single index and the reflectance follow from the mean electronic permittivity. The principal indices are listed lowest first, and the birefringence is their spread.", "Tensors have x along a and y in the plane of a and b, and a Born tensor is that of the atom at its site's listed position, with a row for each direction of the field. An element's sites are numbered in the structure's order.", "The listed frequencies are harmonic, at Γ and transverse, with each degenerate set given once. Stability away from Γ wasn't calculated.", "The remaining notes are on the crystal's structure and ground state.", "r²SCAN can choose the wrong magnetic order, or give one to a crystal that really has none."], "caution": "Some of these results are doubtful; see the notes after them.", "structure": {"cell": {"a": 3.986, "c": 28.394}, "sites": [["Ag", "4d", 0, 0.5, 0.25], ["Sr", "2a", 0, 0, 0], ["Sr", "4e", 0, 0, 0.1296], ["Fe", "4e", 0, 0, 0.4345], ["O", "2b", 0, 0, 0.5], ["O", "8g", 0, 0.5, 0.074], ["Se", "4e", 0, 0, 0.3178]], "relaxed_in": "r²SCAN", "starting_structure": "a calculated one from the Open Quantum Materials Database"}, "values": {"static_permittivity": 28.3, "electronic_permittivity": 7.47, "ionic_permittivity": 20.8, "refractive_index": 2.73, "principal_refractive_indices": [2.726, 2.726, 2.748], "birefringence": 0.023, "reflectance_below_the_gap": 0.216, "electronic_polarisability_Å3_per_formula_unit": 36.8, "static_permittivity_tensor": [[31.9, 0, 0], [0, 31.9, 0], [0, 0, 21.0]], "electronic_permittivity_tensor": [[7.43, 0, 0], [0, 7.43, 0], [0, 0, 7.55]], "born_charges_e": [{"site": "Ag", "mean": 1.05, "tensor": [[1.12, 0, 0], [0, 1.12, 0], [0, 0, 0.9]]}, {"site": "Sr1", "mean": 2.59, "tensor": [[2.52, 0, 0], [0, 2.52, 0], [0, 0, 2.74]]}, {"site": "Sr2", "mean": 2.67, "tensor": [[2.48, 0, 0], [0, 2.48, 0], [0, 0, 3.05]]}, {"site": "Fe", "mean": 4.12, "tensor": [[4.43, 0, 0], [0, 4.43, 0], [0, 0, 3.52]]}, {"site": "O1", "mean": -2.25, "tensor": [[-1.6, 0, 0], [0, -1.6, 0], [0, 0, -3.57]]}, {"site": "O2", "mean": -2.87, "tensor": [[-4.09, 0, 0], [0, -2.16, 0], [0, 0, -2.36]]}, {"site": "Se", "mean": -2.27, "tensor": [[-2.24, 0, 0], [0, -2.24, 0], [0, 0, -2.33]]}], "infrared_active_frequencies_cm-1": [37, 70, 73, 115, 127, 163, 167, 179, 229, 264, 360, 482, 749], "permittivity_that_each_adds": [0.42, 1.34, 7.64, 0.06, 1.62, 1.1, 0.2, 0.32, 3.92, 2.77, 0.89, 0.42, 0.11], "other_optical_frequencies_cm-1": [61, 67, 121, 124, 149, 175, 180, 238, 251, 256, 268, 456, 476], "highest_polar_longitudinal_frequency_cm-1": 768}, "ground_state": {"method": "r²SCAN", "program": "dft", "energy_above_hull_meV_per_atom": 0, "magnetic_order": "antiferromagnetic"}, "notes_on_the_results": {"notes": ["Perturbation theory here doesn't take r²SCAN with spin, so the electronic permittivity is PBEsol+U's, on the same structure. HSE06 gave no electronic permittivity. The response to a field didn't converge with the k-points of our usual mesh, and no finer one was run. So PBEsol stood in for HSE06, with a U of 3.5 eV on Fe. In our tests PBEsol+U's value was 8 to 34% above HSE06's in seven magnets, and 81% in one with a narrow gap, so it doesn't compare well with another crystal's in HSE06.", "Of the 20.8 that the ions add to the mean permittivity, 7.64 comes from the vibration at 73 cm⁻¹ (kinetic energy 77% Sr and 17% Se), 3.92 from that at 229 cm⁻¹ (62% O and 36% Fe) and 2.77 from that at 264 cm⁻¹ (92% O). The lowest vibration that adds 0.1 or more is at 37 cm⁻¹ (69% Ag and 18% Sr), and adds 0.42. The polar vibrations' mean frequency, weighted by what each adds and taken over inverse squares, is 95 cm⁻¹.", "The lowest optical vibration's kinetic energy is 69% Ag and 18% Sr, and the highest one's 92% O.", "With so narrow a gap the electronic permittivity can be far off.", "Whether it has a gap depends on its magnetic state, since it is a metal in at least one other that was tried.", "The structure's symmetry forbids piezoelectricity.", "For comparison, the crystal was relaxed again and calculated wholly in PBEsol, with a U of 3.5 eV on Fe. Its volume there is 2.5% smaller. Its gap on the k-mesh is then 1.17 eV. That gives a mean electronic permittivity of 7.51 and a static one of 30.6, with the lowest vibration at 40 cm⁻¹. That relaxation, and any run in PBEsol with phonons or Berry phases, count in this record's times, but not in its values.", "A separate calculation in HSE06, on the structure that is given, and free to go on to a finer k-mesh, gave a mean electronic permittivity of 5.79.", "The remaining notes are on the crystal's structure and ground state.", "Without a U, the gap in r²SCAN of a compound with moments on an open d shell can be several times too narrow."]}, "run_times": {"this_property": ["r²SCAN finite-difference Γ-point phonons with their ground state (28 atoms, 60 k-points, spin-polarised): 12 min on 16 vCPUs (AMD EPYC).", "r²SCAN single point with Berry-phase polarisation, 19 runs (28 atoms, 7×7×7 k-mesh, spin-polarised): 67 s to 10 min each on 16 vCPUs, summing to 76 min.", "HSE06 single point (28 atoms, 20 k-points, spin-polarised): 64 s on 16 vCPUs (AMD EPYC).", "HSE06 DFPT permittivity and Born charges with their ground state (28 atoms, 20 k-points, spin-polarised): 54 min on 32 vCPUs (Intel Xeon).", "PBEsol+U single point (28 atoms, 20 k-points, spin-polarised): 37 s on 4 vCPUs (Intel Xeon).", "PBEsol+U single point, 2 runs (28 atoms, spin-polarised): 19 s (100 k-points) and 58 s (80 k-points) on 16 vCPUs.", "PBEsol+U single point with band energies, 6 runs (28 atoms, spin-polarised): from 14 s (80 k-points, bands at 5 k-points) to 41 s (100 k-points, bands at 8 k-points) on 16 vCPUs, summing to 2.7 min.", "PBEsol+U DFPT permittivity and Born charges with their ground state (28 atoms, 60 k-points, further k-points of its own for the field's response, spin-polarised): 2.8 min on 16 vCPUs (AMD EPYC).", "PBEsol+U relaxation (28 atoms, 20 k-points, spin-polarised, 5 steps): 12 s on 16 vCPUs (AMD EPYC).", "PBEsol+U DFPT Γ-point phonons, permittivity and Born charges with their ground state (28 atoms, 60 k-points, further k-points of its own for the field's response, spin-polarised): 5.8 min on 16 vCPUs (AMD EPYC).", "Together these used 56 vCPU-hours."]}}